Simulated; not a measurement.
{"formula": "YCu4As2", "space_group": "P4_2/mnm", "property": "relaxed structure and formation energy", "method": {"name": "r²SCAN", "program": "dft", "known_error": "On compounds other than oxides and halides in our tests, it missed measured formation enthalpies by 0.06 eV per atom and volumes by 1.6% on average. Its competing phases and elements may have used any of our builds. Put on one zero, their energies agreed within 0.13 meV per atom in nine of ten, but about one magnetic run in fifty ended in another state."}, "notes": ["A learned potential took the relaxation's first steps, and DFT finished it. No distortion of lower symmetry was looked for, except any that an order of spins or orbitals brings, so the crystal may be unstable against one.", "The hull is built from a list of measured and predicted phases of these elements, in the same method. Most of those were relaxed by a learned potential and then loosely by DFT, which in a few left the potential's cell as it was.", "In our tests the cohesive energies of 22 transition metals missed by 0.4 eV per atom on average, and a compound carries its elements' errors in proportion.", "The states at the Fermi level are averaged over about 0.1 eV.", "The formation energy is relative to hcp Y (ferromagnetic in r²SCAN, unlike the real metal; the moments lower that metal by about 40 meV per Y atom), fcc Cu and black As (not its usual form).", "Our list of phases has no other structure of this formula, so none was compared."], "structure": {"cell": {"a": 7.39, "c": 3.917}, "sites": [["Y", "2a", 0, 0, 0], ["Cu", "8i", 0.155, 0.5862, 0], ["As", "4f", 0.2875, 0.2875, 0]], "relaxed_in": "r²SCAN", "before_relaxation": {"source": "a calculated one from the Alexandria database", "space_group": "P4_2/mnm", "cell": {"a": 7.452, "c": 3.944}, "sites": [["Y", "2a", 0, 0, 0], ["Cu", "8i", 0.1555, 0.5871, 0], ["As", "4f", 0.2879, 0.2879, 0]]}}, "values": {"formation_energy_eV_per_atom": -0.484, "energy_above_hull_meV_per_atom": 49, "cohesive_energy_eV_per_atom": 4.12, "band_gap_eV": 0.0, "states_at_fermi_level_per_eV_per_atom": 0.27, "unenhanced_sommerfeld_coefficient_mJ_per_K2_per_mol_of_atoms": 0.63, "density_g_per_cm3": 7.65, "volume_Å3_per_atom": 15.28, "magnetic_order": "none", "dimensions_of_bonding": 3, "is_polar": false, "nearest_neighbours_Å": {"Cu–As": 2.41, "Y–As": 2.96}, "neighbours": {"Y": "6 As (4 at 2.96 and 2 at 3.00 Å) and 12 Cu (4 at 3.27 and 8 at 3.28 Å) [YAs₆ octahedron, angles 83 to 97°]", "Cu": "3 As (1 at 2.41 and 2 at 2.50 Å), 6 Cu (1 at 2.62, 4 at 2.70 and 1 at 2.71 Å) and 3 Y (1 at 3.27 and 2 at 3.28 Å)", "As": "6 Cu (2 at 2.41 and 4 at 2.50 Å) and 3 Y (2 at 2.96 and 1 at 3.00 Å)"}, "shortest_distances_of_other_pairs_Å": {"Y–Y": 3.92}, "lowest_mixture_of_other_formulas": [{"formula": "YCuAs2", "space_group": "P4/nmm", "share_of_atoms": 0.571, "formation_energy_eV_per_atom": -0.933, "structure_is_from": "the Materials Project"}, {"formula": "Cu", "share_of_atoms": 0.429}], "energy_above_that_mixture_meV_per_atom": 49}, "notes_on_the_results": {"notes": ["Through its 6 As, Y shares edges with 2 Y and 12 Cu, and corners with 8 Y (Y–As–Y 139°) and 12 Cu. Through its 3 As, Cu shares edges with 3 Y and 1 Cu, and corners with 3 Y and 13 Cu (Cu–As–Cu 67 to 145°).", "No lower state came from starting with parallel or opposed spins.", "Its electrons could fill whole bands, but these overlap the next by at least 1.69 eV."]}, "run_times": {"relaxation_and_ground_state": ["The learned potential PET-MAD, first guess at the structure, which DFT may not use (14 atoms): 11 s on 4 vCPUs (AMD EPYC).", "r²SCAN single point, 8 runs (14 atoms): from 19 s (160 k-points, light settings) to 41 s (400 k-points) on 4 vCPUs (Intel Xeon), summing to 3.9 min.", "r²SCAN single point, 3 runs (28 atoms, spin-polarised, light settings): from 20 s to 25 s (both of those: 96 k-points) on 16 vCPUs (Intel Xeon), summing to 69 s.", "r²SCAN relaxation, 2 runs (14 atoms): 23 s (180 k-points, 6 steps) and 25 s (400 k-points, 4 steps) on 16 vCPUs.", "r²SCAN single point with band energies (14 atoms, 216 k-points, bands at 128 k-points): 33 s on 16 vCPUs (Intel Xeon).", "Together these used 56 vCPU-minutes."]}}